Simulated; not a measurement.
{"formula": "La3LuBeS7", "space_group": "P6_3", "property": "band gap under pressure", "method": {"name": "r²SCAN, from cells of slightly less and more volume with the shape and atoms relaxed, at 0 K", "program": "dft", "known_error": "In our tests of r²SCAN on nine mostly stiff crystals without moments, the gap's dE/d ln V was on average 1.0 eV from the measured one and its dE/dP 7 meV per GPa, though a soft crystal's error per GPa can be many times that."}, "notes": ["The remaining notes are on the crystal's structure and ground state.", "The gap in r²SCAN is typically 20 to 30% too narrow, by our tests."], "values": {"gap_slope_with_pressure_meV_per_GPa": -80.1, "gap_slope_with_log_volume_eV": 4.26, "least_direct_gap_slope_with_log_volume_eV": 4.41, "hydrostatic_bulk_modulus_GPa": 53.1}, "structure": {"cell": {"a": 10.272, "c": 6.22}, "sites": [["La", "6c", 0.1397, 0.3968, 0], ["Lu", "2a", 0, 0, 0.2971], ["Be", "2b", "1/3", "2/3", 0.4118], ["S", "2b", "1/3", "2/3", 0.7585], ["S", "6c", 0.085, 0.2364, 0.5492], ["S", "6c", 0.1151, 0.5944, 0.2806]], "relaxed_in": "r²SCAN", "starting_structure": "a calculated one from the Materials Project"}, "ground_state": {"method": "r²SCAN", "program": "dft", "energy_above_hull_meV_per_atom": 95, "band_gap_eV": 1.78, "magnetic_order": "none"}, "notes_on_the_results": {"notes": ["With 2% less and more volume (steps of 0.02 in ln V), and the shape and atoms relaxed, the pressure changes by +1.13 and −1.00 GPa, which is a bulk modulus of 53.1 GPa. Each 1% of volume changes a by 0.30% and c by 0.40%.", "The r²SCAN gap changes by −88 meV when squeezed and by +82 meV when stretched, so dE/d ln V is 4.26 eV and dE/dP is −80.1 meV per GPa.", "The least direct gap changes by −91 meV when squeezed and by +85 meV when stretched, so its dE/d ln V is 4.41 eV and its dE/dP is −82.9 meV per GPa."]}, "run_times": {"this_property": ["r²SCAN relaxation in a fixed cell, 5 runs (24 atoms, 96 k-points): from 29 s to 47 s (both of those: 5 steps) on 16 vCPUs (AMD EPYC), summing to 3.0 min.", "r²SCAN single point with band energies, 3 runs (24 atoms, 36 k-points, bands at 34 k-points): 23 to 27 s each on 16 vCPUs (AMD EPYC), summing to 76 s.", "Together these used 68 vCPU-minutes."]}}